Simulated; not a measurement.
{"formula": "BiS2", "space_group": "C2/m", "property": "phonon spectrum", "method": {"name": "harmonic phonons by finite displacements in r²SCAN+rVV10", "program": "The DFT code for the forces and phonopy 4.13 for the interpolation, with our own scripts for the force constants and sums", "known_error": "In our tests of r²SCAN on insulators without moments, the highest optical frequency at Γ, without any longitudinal shift, was typically 1.3% from the measured one (91 crystals) and the entropy at 298 K 1.2% (62), with nine in ten within about 6 and 4%, but one soft polar mode was 30% too low."}, "notes": ["The force constants are from frozen waves at 6 distinct wavevectors, on a superlattice that is at least 8 Å across.", "The LO–TO splitting is from Born charges and ε∞ found by perturbation theory with r²SCAN.", "The sums over the modes are given whether or not the crystal survives to each temperature, and leave out anharmonicity and thermal expansion.", "An instability between the calculated wavevectors could be missed, as could a weak one to a uniform strain.", "The Debye temperature is that of a Debye spectrum with the same mean frequency, and can lie far from the usual one, which rests on the sound waves.", "The dispersion's lines are in the reciprocal axes of the conventional cell, and run from Γ up to the wave that doubles the primitive cell. A point with * is interpolated, which is least sure for the lowest branches, and can make a real mode imaginary. At ζ = 0 the longitudinal modes have their shift for that direction. On a superlattice under 10 Å across, a low mode with * can be off by half or more, as one was in our test of HfVGe.", "Wavevectors q are in the reciprocal axes of the conventional cell.", "The vibrations are calculated without spin–orbit coupling, which can shift them with such heavy atoms.", "The remaining notes are on the crystal's structure and ground state.", "Without spin–orbit coupling, the gap in r²SCAN+rVV10 of a compound of Pb, Bi or Po can be far wider than the real one, as it is in PbTe and Bi₂Te₃.", "With spin–orbit coupling a gap in r²SCAN+rVV10 is usually too narrow, so it needn't be nearer the real one than the gap without."], "caution": "Some of these results are doubtful; see the notes after them.", "structure": {"cell": {"a": 15.835, "b": 4.021, "c": 11.404, "beta": 127.47}, "sites": [["Bi", "4i", 0.1053, 0, 0.3844], ["Bi", "4i", 0.203, 0, 0.1047], ["S", "4i", 0.1565, 0, 0.841], ["S", "4i", 0.2866, 0, 0.6509], ["S", "4i", 0.4229, 0, 0.4653], ["S", "4i", 0.4642, 0, 0.052]], "relaxed_in": "r²SCAN+rVV10", "starting_structure": "a calculated one from the Materials Project"}, "values": {"has_imaginary_modes": false, "highest_frequency_cm-1": 494, "optical_frequencies_at_gamma_cm-1": [27, 37, 43, 45, 52, 59, 72, 75, 92, 114, 116, 119, 119, 126, 161, 171, 181, 191, 196, 215, 219, 219, 225, 230, 233, 251, 262, 273, 278, 294, 296, 477, 494], "frequencies_at_zone_boundary_cm-1": {"q = (0, 0, 1/2)": [17, 21, 30, 30, 37, 41, 43, 44, 66, 67, 83, 104, 106, 108, 120, 122, 128, 170, 183, 189, 192, 197, 215, 218, 225, 225, 230, 239, 251, 260, 280, 284, 295, 300, 477, 494], "q = (1, 0, 0)": [19, 26, 34, 37, 41, 43, 43, 47, 68, 75, 99, 101, 110, 113, 117, 137, 154, 163, 186, 191, 204, 204, 209, 211, 217, 228, 233, 237, 245, 249, 281, 288, 296, 296, 476, 492], "q = (1, 0, 1/2)": [22, 24, 37, 38, 38, 40, 47, 52, 63, 70, 102, 102, 108, 108, 116, 139, 153, 162, 180, 190, 203, 204, 213, 214, 223, 228, 239, 239, 249, 257, 278, 286, 293, 295, 476, 492], "q = (1/2, 1/2, 0)": [38, 41, 43, 44, 57, 57, 61, 62, 78, 88, 89, 100, 104, 112, 134, 145, 155, 166, 175, 184, 197, 206, 207, 214, 225, 225, 231, 231, 246, 251, 275, 277, 289, 290, 475, 491], "q = (1/2, 1/2, 1/2)": [39, 40, 43, 43, 55, 56, 63, 64, 81, 86, 92, 97, 105, 112, 134, 149, 156, 167, 180, 185, 201, 203, 209, 213, 223, 226, 226, 232, 247, 249, 275, 276, 289, 290, 475, 491]}, "dispersion_cm-1": {"(ζ, 0, 0)": {"ζ = 0": [0, 0, 0, 27, 37, 43, 47, 52, 63, 72, 75, 92, 114, 116, 119, 119, 130, 171, 181, 191, 196, 199, 215, 219, 220, 225, 230, 251, 254, 262, 276, 278, 296, 299, 477, 494], "ζ = 1/2*": [14, 24, 25, 37, 43, 43, 48, 50, 59, 69, 93, 97, 111, 117, 124, 125, 133, 171, 184, 191, 197, 198, 215, 219, 221, 225, 229, 246, 247, 254, 278, 285, 294, 300, 477, 493], "ζ = 1": [19, 26, 34, 37, 41, 43, 43, 47, 68, 75, 99, 101, 110, 113, 117, 137, 154, 163, 186, 191, 204, 204, 209, 211, 217, 228, 233, 237, 245, 249, 281, 288, 296, 296, 476, 492]}, "(0, ζ, 0)": {"ζ = 0": [0, 0, 0, 27, 37, 43, 45, 52, 59, 72, 92, 107, 116, 119, 119, 126, 161, 171, 181, 183, 194, 215, 219, 219, 225, 230, 233, 239, 251, 262, 273, 278, 294, 296, 477, 494], "ζ = 1/2*": [39, 39, 41, 45, 54, 59, 61, 62, 81, 87, 92, 95, 108, 116, 127, 146, 161, 165, 173, 187, 200, 205, 209, 213, 217, 221, 235, 236, 246, 248, 276, 278, 289, 289, 475, 491], "ζ = 1": [19, 26, 34, 37, 41, 43, 43, 47, 68, 75, 99, 101, 110, 113, 117, 137, 154, 163, 186, 191, 204, 204, 209, 211, 217, 228, 233, 237, 245, 249, 281, 288, 296, 296, 476, 492]}, "(0, 0, ζ)": {"ζ = 0": [0, 0, 0, 27, 37, 43, 48, 52, 59, 72, 75, 92, 114, 116, 119, 120, 128, 164, 171, 191, 196, 202, 215, 219, 222, 225, 230, 245, 251, 262, 278, 287, 295, 296, 477, 494], "ζ = 1/4*": [11, 17, 23, 25, 37, 43, 43, 53, 58, 72, 78, 97, 108, 115, 119, 121, 128, 171, 171, 191, 197, 198, 215, 219, 223, 225, 230, 242, 251, 261, 278, 286, 295, 298, 477, 494], "ζ = 1/2": [17, 21, 30, 30, 37, 41, 43, 44, 66, 67, 83, 104, 106, 108, 120, 122, 128, 170, 183, 189, 192, 197, 215, 218, 225, 225, 230, 239, 251, 260, 280, 284, 295, 300, 477, 494]}}, "density_of_states": {"bin_width_cm-1": 25, "percent_of_modes": [1, 12, 11, 7, 8, 4, 7, 8, 12, 11, 2, 10, 0, 0, 0, 0, 0, 0, 0, 5]}, "mean_frequency_cm-1": 174, "mean_frequency_by_element_cm-1": {"Bi": 73, "S": 224}, "debye_temperature_of_the_mean_frequency_K": 333, "widest_gap_cm-1": 175, "branch_groups": [{"branches": 30, "range_cm-1": [0, 262], "kinetic_energy_percent": {"S": 61, "Bi": 39}}, {"branches": 4, "range_cm-1": [270, 300], "kinetic_energy_percent": {"S": 94}}, {"branches": 1, "range_cm-1": [475, 477], "kinetic_energy_percent": {"S": 100}}, {"branches": 1, "range_cm-1": [491, 494], "kinetic_energy_percent": {"S": 100}}], "zero_point_energy_meV_per_atom": 32.3, "vibrational_free_energy_meV_per_atom": {"50 K": 31, "100 K": 26, "200 K": 4, "298 K": -29, "600 K": -171, "1000 K": -419}, "vibrational_entropy_J_per_K_mol_atoms": {"50 K": 6.1, "100 K": 14.3, "200 K": 27.3, "298 K": 36.2, "600 K": 52.9, "1000 K": 65.5}, "isochoric_heat_capacity_J_per_K_mol_atoms": {"50 K": 8.5, "100 K": 15.6, "200 K": 21.3, "298 K": 23.1, "600 K": 24.5, "1000 K": 24.8}, "isochoric_specific_heat_at_298_K_J_per_g_K": 0.254, "mean_on_site_force_constant_N_per_m": {"Bi": 96, "S": 113}, "rms_displacement_along_one_axis_at_298_K_Å": {"Bi": 0.121, "S": 0.109}, "rms_displacement_along_one_axis_at_0_K_Å": {"Bi": 0.038, "S": 0.054}, "rms_displacement_by_axis_at_298_K_Å": {"Bi": {"a": 0.118, "b": 0.12, "c": 0.122}, "S": {"a": 0.102, "b": 0.115, "c": 0.109}}}, "ground_state": {"method": "r²SCAN+rVV10", "program": "dft", "energy_above_hull_meV_per_atom": 11, "magnetic_order": "none"}, "notes_on_the_results": {"notes": ["The optical frequencies at Γ are without the shift of the longitudinal modes, which takes none above the highest.", "The zone's boundary is listed only where a wave doubles the cell. The softest mode there has 84% of its kinetic energy on Bi and 16% on S, and moves the atoms mostly along b. Bi moves furthest.", "The displacements are rough, since they rest on long waves that slide layers, chains or molecules past one another."]}, "run_times": {"this_property": ["r²SCAN+rVV10 single point (12 atoms, 96 k-points): 65 s on 4 vCPUs (Intel Xeon).", "r²SCAN+rVV10 single point, 96 runs: from 31 s (12 atoms, 96 k-points) to 3.2 min (24 atoms, 48 k-points) on 16 vCPUs, summing to 2.1 h.", "r²SCAN DFPT permittivity and Born charges with their ground state (12 atoms, 60 k-points, 120-point k-mesh for the field's response in a reduced basis): 4.3 min on 16 vCPUs (AMD EPYC).", "phonopy, phonon spectrum and thermal properties from given force constants (12 atoms): 8 s on 4 vCPUs (Intel Xeon).", "phonopy, phonon density of states from given force constants (12 atoms): 4 s on 4 vCPUs (Intel Xeon).", "phonopy, phonon dispersion from given force constants (12 atoms): 2 s on 4 vCPUs (Intel Xeon).", "Together these used 34 vCPU-hours."]}}